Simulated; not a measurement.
{"formula": "AgGe2SiAs4", "space_group": "Fmm2", "property": "relaxed structure and formation energy", "method": {"name": "r²SCAN", "program": "dft", "known_error": "On compounds other than oxides and halides in our tests, it missed measured formation enthalpies by 0.06 eV per atom and volumes by 1.6% on average. Its competing phases and elements may have used any of our builds. Put on one zero, their energies agreed within 0.13 meV per atom in nine of ten, but about one magnetic run in fifty ended in another state."}, "notes": ["A learned potential took the relaxation's first steps, and DFT finished it. No distortion of lower symmetry was looked for, except any that an order of spins or orbitals brings, so the crystal may be unstable against one.", "The hull is built from a list of measured and predicted phases of these elements, in the same method. Most of those were relaxed by a learned potential and then loosely by DFT, which in a few left the potential's cell as it was.", "In our tests the cohesive energies of 22 transition metals missed by 0.4 eV per atom on average, and a compound carries its elements' errors in proportion.", "The states at the Fermi level are averaged over about 0.1 eV.", "A label such as As1 counts that element's sites, in the structure's order.", "Our list of phases has no other structure of this formula, so none was compared."], "structure": {"cell": {"a": 8.048, "b": 8.71, "c": 10.655}, "sites": [["Ag", "4a", 0, 0, 0], ["Ge", "8b", 0.25, 0.25, 0.2489], ["Si", "4a", 0, 0, 0.5055], ["As", "8c", 0, 0.2357, 0.3896], ["As", "8d", 0.2384, 0, 0.634]], "relaxed_in": "r²SCAN", "before_relaxation": {"source": "a calculated one from the Alexandria database", "space_group": "Fmm2", "cell": {"a": 8.218, "b": 8.695, "c": 10.926}, "sites": [["Ag", "4a", 0, 0, 0], ["Ge", "8b", 0.25, 0.25, 0.2485], ["Si", "4a", 0, 0, 0.5028], ["As", "8c", 0, 0.2367, 0.3862], ["As", "8d", 0.238, 0, 0.6286]]}}, "values": {"formation_energy_eV_per_atom": 0.039, "energy_above_hull_meV_per_atom": 111, "cohesive_energy_eV_per_atom": 3.31, "band_gap_eV": 0.0, "states_at_fermi_level_per_eV_per_atom": 0.19, "unenhanced_sommerfeld_coefficient_mJ_per_K2_per_mol_of_atoms": 0.45, "density_g_per_cm3": 5.17, "volume_Å3_per_atom": 23.34, "magnetic_order": "none", "dimensions_of_bonding": 3, "is_polar": true, "nearest_neighbours_Å": {"Si–As": 2.36, "Ge–As": 2.5, "Ag–As": 2.54}, "neighbours": {"Ag": "4 As (2 at 2.54 and 2 at 2.59 Å) [AgAs₄ tetrahedron, angles 105 to 126°]", "Ge": "4 As (2 at 2.50 and 2 at 2.51 Å) [GeAs₄ tetrahedron, angles 106 to 121°]", "Si": "4 As (2 at 2.36 and 2 at 2.40 Å) [SiAs₄ tetrahedron, angles 107 to 118°]", "As1": "1 Si at 2.40 Å, 2 Ge at 2.51 Å and 1 Ag at 2.59 Å", "As2": "1 Si at 2.36 Å, 2 Ge at 2.50 Å and 1 Ag at 2.54 Å"}, "shortest_distances_of_other_pairs_Å": {"Ge–Si": 3.94, "Ag–Ge": 3.98}, "lowest_mixture_of_other_formulas": [{"formula": "GeAs", "space_group": "C2/m", "share_of_atoms": 0.5, "formation_energy_eV_per_atom": -0.061, "structure_is_from": "the Materials Project"}, {"formula": "SiAs2", "space_group": "Pbam", "share_of_atoms": 0.375, "formation_energy_eV_per_atom": -0.113, "structure_is_from": "the Materials Project"}, {"formula": "Ag", "share_of_atoms": 0.125}], "energy_above_that_mixture_meV_per_atom": 111}, "notes_on_the_results": {"notes": ["Through its 4 As, Ag shares corners with 8 Ge and 4 Si. Through its 4 As, Ge shares corners with 4 Ag, 4 Ge (Ge–As–Ge 106 to 121°) and 4 Si. Through its 4 As, Si shares corners with 4 Ag and 8 Ge.", "The formation energy is relative to fcc Ag, diamond Ge, diamond Si and black As (not its usual form).", "No moments survive from a start with parallel spins."]}, "run_times": {"relaxation_and_ground_state": ["The learned potential PET-MAD, first guess at the structure, which DFT may not use (8 atoms): 11 s on 4 vCPUs (AMD EPYC).", "r²SCAN single point, 4 runs (8 atoms): from 18 s (6×6×6 k-mesh, light settings) to 43 s (480 k-points) on 4 vCPUs (Intel Xeon), summing to 1.9 min.", "r²SCAN relaxation (8 atoms, 200 k-points, 9 steps): 11 s on 16 vCPUs (AMD EPYC).", "r²SCAN single point with band energies (8 atoms, 245 k-points, bands at 195 k-points): 23 s on 16 vCPUs (Intel Xeon).", "Together these used 18 vCPU-minutes."]}}